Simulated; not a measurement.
{"formula": "Cu2Ga2Te3S", "space_group": "C2", "property": "point defect", "of": {"defect": "interstitial H"}, "method": {"name": "r²SCAN+rVV10 supercell at one k-point, searched from several starting structures in PBEsol, corrected for its size, and set against HSE06's band edges", "program": "VASP 6.6.1, with our DFT code for the band edges and the permittivity, and pydefect 0.10.1 for the correction", "known_error": "Hydrogen's levels were 0.07 eV from measured ones on average in eight semiconductors; formation energies were 0.5 eV off for Schottky and Frenkel pairs, nearly all in halides, and a like calculation of neutral oxygen vacancies was 0.8 eV off."}, "notes": ["Charges from +1 to −3 were calculated, in a supercell of 48 atoms whose images lie 10.9 Å apart. There, at one mean-value k-point, away from Γ, VASP relaxed 18 defect structures with PBEsol, and then, with r²SCAN+rVV10, the best at each charge that the defect held. A relaxation stops, often at its first step in the second functional, once it is predicted to gain under 4 meV more in the first or 8 meV in the second, and that gain is counted. One that runs out of steps may have up to 50 meV left. The size correction (after Kumagai and Oba) uses a static permittivity of 12.4 to 13.4 by axis.", "H₂ is taken as no richer than at 1000 K and 1 bar, and all else is at 0 K. Steam and hydrogen's other gaseous compounds are counted only as solids at 0 K, so in a crystal that hydrogen reduces easily the true formation energy is higher.", "Only its likeliest places were calculated, so a lower one may have been missed. Only the nearest neighbours are listed, so longer bonds may be left out.", "The remaining notes are on the crystal's structure and ground state.", "r²SCAN+rVV10 puts Cu's and Ag's filled d levels too high, so such a compound's gap is typically 0.6 to 1.1 eV too narrow, and can close."], "caution": "Some of these results are doubtful; see the notes after them.", "values": {"host_band_gap_eV": 1.48, "stable_charges": [1, -1], "transition_levels": [{"charges": "+1/-1", "above_valence_band_eV": 0.7, "below_conduction_band_eV": 0.77}], "formation_energy_with_fermi_level_at_valence_band_top_eV": {"+1": 1.33, "-1": 2.74, "-2": 4.71, "-3": 6.5}, "formation_energy_with_fermi_level_in_mid_gap_eV": 2.0, "growth_for_these_energies": {"favours_the_defect": "most", "chemical_potentials_from_elements_at_0_K_eV": {"H": -0.71}, "in_equilibrium_with": ["H₂ gas at 1000 K and 1 bar"]}}, "structure": {"cell": {"a": 12.885, "b": 5.837, "c": 5.816, "beta": 116.17}, "sites": [["Cu", "4c", 0.113, 0, 0.8357], ["Ga", "4c", 0.1194, 0.4545, 0.3866], ["Te", "2a", 0, 0.7312, 0], ["Te", "4c", 0.2495, 0.7221, 0.7656], ["S", "2b", 0, 0.2252, 0.5]], "relaxed_in": "r²SCAN+rVV10", "starting_structure": "a calculated one, made by putting other elements into a structure from the Materials Project or the Crystallography Open Database and relaxing it with the learned potential PET-OMat"}, "ground_state": {"method": "r²SCAN+rVV10", "program": "our DFT code", "energy_above_hull_meV_per_atom": 29, "magnetic_order": "none"}, "notes_on_the_results": {"notes": ["Aligned by the mean electrostatic potential, HSE06's valence-band top lies 0.46 eV below r²SCAN+rVV10's, and its conduction-band bottom 0.20 eV above r²SCAN+rVV10's, whose gap is 0.81 eV with the supercell's settings. These values leave out spin–orbit coupling, which narrows the ground state's gap by 0.09 eV. Unless it is said below, a deep level stays put while those edges move, so its depth changes by that edge's shift.", "The level (+1/−1) takes more than one electron at once (negative U), and there the charge 0 lies 0.67 eV higher by a hydrogen-like estimate.", "At a charge of +1, it has 1 S at 1.40 Å, and one Cu atom has moved 0.8 Å away from it. At a charge of −1, it has 2 Ga at 1.79 Å.", "At a charge of −3 at least one starting structure didn't settle, or rearranged the whole cell, and is left out."]}, "run_times": {"this_property": ["Our DFT code, r²SCAN single point, 2 runs (8 atoms): 10 s (48 k-points) and 20 s (200 k-points) on 4 vCPUs (AMD EPYC).", "Our DFT code, r²SCAN single point with band energies, 2 runs (8 atoms): 8 s (5×5×5 k-mesh, bands at 4 k-points) and 17 s (135 k-points, bands at 179 k-points) on 16 vCPUs.", "Our DFT code, r²SCAN single point with band energies (8 atoms, 135 k-points, bands at 5 k-points): 18 s on 4 vCPUs (AMD EPYC).", "Our DFT code, HSE06 single point with band energies (8 atoms, 75 k-points, bands at 2 k-points): 91 s on 16 vCPUs (AMD EPYC).", "Our DFT code, r²SCAN DFPT Γ-point phonons, permittivity and Born charges with their ground state (8 atoms, 135 k-points, 320-point k-mesh for the density and further k-points of its own for the field's response): 5.6 min on 4 vCPUs (AMD EPYC 9R45).", "pydefect, finite-size charge corrections, 20 runs: 2 to 4 s each on 4 vCPUs, summing to 57 s.", "Its runs, timed or not, include those on the perfect crystal, and any on an element, but not those behind its hull of competing phases."]}}